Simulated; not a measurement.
{"formula": "BaNb2O6", "space_group": "C222_1", "property": "core-level shift in X-ray photoemission", "of": {"line": "Ba 3d", "reference": "barium, in space group 229"}, "method": {"name": "r²SCAN without spin–orbit coupling, with a core electron taken out of one atom in a supercell of 108 atoms, and the valence electrons relaxed (ΔSCF). Our own script subtracts the reference crystal's result", "program": "VASP 6.6.1, with our DFT code and pydefect 0.10.1 for a charged supercell's images", "known_error": "In our tests on 16 lines of oxides with a gap, 11 shifts were 0.4 to 1.5 eV above the measured ones, by 1.1 on average, and the others, which were Ti's and those of the narrow-gap Bi₂O₂Se, were up to 0.8 below them."}, "notes": ["The hole leaves the supercell charged. The screening part includes a correction of +0.37 eV for its periodic images, with the electrons' permittivity of 4.7 to 5.1 that our DFT code gives in r²SCAN.", "Counted from the valence band's top, as the known error's measurements of such crystals are too, a shift tells as much of that top as of the atom's charge. Counted from the Fermi level, as most spectra are, the line would lie higher by up to that top's real distance from the conduction band. The top is r²SCAN's, whose error differs between kinds of state, so a small shift between two crystals with unlike tops may be the functional's.", "The sites of Ba are numbered as the structure lists them, and a value without a site is the mean over its atoms.", "A positive shift is a higher binding energy than the reference's. The initial-state part is from the level's depth in the ground state, and the screening part is positive where the hole is screened less well than in the reference. Satellites, vibrations and surfaces are left out.", "The level's depth is from the crystal's own cell, and the screening part from two runs of the supercell with the same settings, with the hole and without. There the hole's atom is a species of its own, and the others may have softer PAW files.", "The reference was calculated at its measured structure.", "The remaining notes are on the crystal's structure and ground state.", "A real form can lie above another if it is made at high pressure or temperature. DFT can also misrank two forms, as r²SCAN puts rutile above anatase, and hcp Co above bcc.", "In a wide-gap oxide of Ti, V, Nb, Ta, Mo or W, the gap in r²SCAN is typically 0 to 15% below the measured edge of absorption, by our tests."], "structure": {"cell": {"a": 7.821, "b": 12.28, "c": 10.34}, "sites": [["Ba", "4b", 0, 0.0735, 0.25], ["Ba", "4b", 0, 0.6304, 0.25], ["Nb", "8c", 0.2284, 0.3617, 0.0722], ["Nb", "8c", 0.2318, 0.1431, 0.9228], ["O", "4a", 0.1979, 0, 0], ["O", "4a", 0.8089, 0, 0], ["O", "8c", -0.0003, 0.3799, 0.4649], ["O", "8c", -0.0021, 0.1589, 0.6146], ["O", "8c", 0.2197, 0.201, 0.3914], ["O", "8c", 0.2147, 0.4189, 0.25], ["O", "8c", 0.2191, 0.2035, 0.1078]], "relaxed_in": "r²SCAN", "starting_structure": "a measured one from the Crystallography Open Database"}, "values": {"binding_energy_from_the_valence_band_top_eV": 778.01, "binding_energy_shift_eV": -2.49, "initial_state_part_eV": -4.43, "screening_part_eV": 1.94, "binding_energy_from_the_valence_band_top_by_site_eV": {"Ba1": 777.98, "Ba2": 778.05}, "binding_energy_shift_by_site_eV": {"Ba1": -2.52, "Ba2": -2.45}, "initial_state_part_by_site_eV": {"Ba1": -4.47, "Ba2": -4.39}, "screening_part_by_site_eV": {"Ba1": 1.94, "Ba2": 1.94}, "counted_from": "the valence band's top", "reference_counted_from": "the Fermi level"}, "ground_state": {"method": "r²SCAN", "program": "our DFT code", "energy_above_hull_meV_per_atom": 7, "magnetic_order": "none"}, "notes_on_the_results": {"notes": ["The remaining notes are on the crystal's structure and ground state.", "The crystal lies 7 meV per atom above another structure of this formula, a measured one (COD 1534920) in space group P2_1/c."]}, "run_times": {"this_property": ["Our DFT code, r²SCAN DFPT permittivity and Born charges with their ground state (36 atoms, 24 k-points, further k-points of its own for the field's response): 58 s on 16 vCPUs (AMD EPYC).", "pydefect, image-charge correction: 2 s on 4 vCPUs (Intel Xeon).", "Its runs, timed or not, include those on its reference."]}}